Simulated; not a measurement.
{"formula": "AgPO3", "space_group": "Pnma", "property": "elastic stiffness", "method": {"name": "r²SCAN, from the stresses under strains of about 1% with the atoms relaxed, at 0 K", "program": "dft", "known_error": "In our tests of r²SCAN on semiconductors and insulators without moments, the bulk modulus was typically 6% from the measured one (167 crystals), and the shear modulus 4%, mostly too high (57)."}, "notes": ["The constants are the independent ones, in Voigt's notation, with x along a and y in the plane of a and b.", "The first three moduli are a polycrystal's, as Hill's means of Reuss's and Voigt's bounds, and they give the sound speeds and the Debye temperature. The hydrostatic bulk modulus is a single crystal's, in the limit of zero pressure. The minimum conductivity is Cahill's estimate of what vibrations alone would carry in the same solid fully disordered, at high temperature, and isn't the crystal's.", "An elastically stable crystal can still have unstable vibrations.", "The remaining notes are on the crystal's structure and ground state.", "r²SCAN puts Cu's and Ag's filled d levels too high, so such a compound's gap is typically 0.8 to 1.5 eV too narrow, and can close."], "caution": "Some of these results are doubtful; see the notes after them.", "values": {"bulk_modulus_GPa": 14.5, "shear_modulus_GPa": 8.3, "young_modulus_GPa": 20.9, "poisson_ratio": 0.26, "elastically_stable": true, "elastic_constants_GPa": {"C11": 75.9, "C12": -2.4, "C13": 12.2, "C22": 26.5, "C23": 1.2, "C33": 24.6, "C44": 0.8, "C55": 25.1, "C66": 3.8}, "density_g_per_cm3": 4.48, "hydrostatic_bulk_modulus_GPa": 12.5, "bulk_modulus_bounds_GPa": [12.5, 16.6], "shear_modulus_bounds_GPa": [2.9, 13.7], "universal_anisotropy_index": 19, "bulk_over_shear_modulus": 1.75, "young_moduli_along_x_y_z_GPa": [69.5, 26.3, 22.5], "linear_compressibilities_along_x_y_z_per_TPa": [8.8, 37.0, 34.5], "longitudinal_sound_speed_km_per_s": 2.39, "transverse_sound_speed_km_per_s": 1.36, "mean_sound_speed_km_per_s": 1.51, "debye_temperature_K": 187, "minimum_lattice_thermal_conductivity_W_per_m_K": 0.49}, "structure": {"cell": {"a": 4.459, "b": 11.452, "c": 5.431}, "sites": [["Ag", "4a", 0, 0, 0], ["P", "4c", 0.2673, 0.25, 0.0752], ["O", "4c", 0.421, 0.25, 0.3442], ["O", "8d", 0.3346, 0.1368, 0.9508]], "relaxed_in": "r²SCAN", "starting_structure": "a calculated one from the Alexandria database"}, "ground_state": {"method": "r²SCAN", "program": "dft", "energy_above_hull_meV_per_atom": 60, "magnetic_order": "none"}, "notes_on_the_results": {"notes": ["The crystal is so anisotropic that its polycrystal's shear modulus, and what follows from that, is only a rough guide.", "Its softest strain costs so little that a small error could make it unstable, so the shear modulus, and all that follows from that, is rough.", "The remaining notes are on the crystal's structure and ground state.", "The crystal's relaxation moved far from the starting structure.", "The crystal lies 60 meV per atom above another structure of this formula, a measured one (COD 2229539) in space group P2_1/c."]}, "run_times": {"this_property": ["r²SCAN relaxation in a fixed cell for the elastic constants, 7 runs (20 atoms, 64 k-points): from 8 s (2 steps) to 37 s (6 steps) on 16 vCPUs (Intel Xeon), summing to 3.0 min."]}}